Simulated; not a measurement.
{"formula": "CaPbI4", "space_group": "C2/m", "property": "refractive index and optical absorption", "method": {"name": "r²SCAN with spin–orbit coupling, by independent particles, with the shift that would give HSE06's gap without the coupling, and without excitons, local fields or phonons", "program": "dft", "known_error": "In our tests it missed 15 measured gaps of compounds of Tl, Pb or Bi by 0.4 eV on average, mostly too low, and eight refractive indices were 4% too high."}, "notes": ["Each transition is smeared by 0.1 eV, which limits how well an onset is placed.", "Local fields would lower the index and the absorption most for light polarised perpendicular to its layers. In our tests on four layered semiconductors, that index less the one within the layers was 0.2 to 0.6 too high, so a large birefringence may be half the real one, and a small one many times too small or of the wrong sign.", "In our tests on five halides of Tl or Pb, HSE06's gap with the coupling was 0.4 to 1.0 eV narrower than the measured one.", "The remaining notes are on the crystal's structure and ground state.", "Without spin–orbit coupling, the gap in r²SCAN+rVV10 of a halide of Tl or Pb is typically about 10% too narrow.", "With spin–orbit coupling a gap in r²SCAN+rVV10 is usually too narrow, so it needn't be nearer the real one than the gap without."], "structure": {"cell": {"a": 15.999, "b": 4.51, "c": 7.888, "beta": 119.18}, "sites": [["Ca", "2a", 0, 0, 0], ["Pb", "2d", 0, 0.5, 0.5], ["I", "4i", 0.1311, 0, 0.8072], ["I", "4i", 0.3718, 0, 0.7138]], "relaxed_in": "r²SCAN+rVV10", "starting_structure": "a calculated one from the Materials Project"}, "values": {"refractive_index_at_long_wavelengths": 2.26, "electronic_permittivity": 5.12, "refractive_index_at_589_nm": 2.45, "refractive_index_at_589_nm_by_polarisation": {"at 13° from a": 2.38, "at 16° from c": 2.47, "along b": 2.5}, "birefringence_at_long_wavelengths": 0.068, "birefringence_at_589_nm": 0.117, "abbe_number": 7.2, "onset_of_direct_absorption_at_1_per_μm_eV": 2.78, "onset_above_band_gap_eV": 0.11, "onset_of_direct_absorption_at_10_per_μm_eV": 3.11, "direct_absorption_at_589_nm_per_μm": 0, "efficiency_of_an_ideal_solar_cell_0.5_μm_thick_by_direct_absorption_percent": 7.0}, "ground_state": {"method": "r²SCAN+rVV10", "program": "dft", "energy_above_hull_meV_per_atom": 1, "magnetic_order": "none"}, "notes_on_the_results": {"notes": ["Every transition is moved up by 0.32 eV, which without the coupling would make the least direct gap 3.55 eV, as in HSE06. The coupling narrows r²SCAN's least direct gap by 0.78 eV, to 2.45 eV, which the shift makes 2.76 eV. It narrows r²SCAN's band gap by 0.74 eV, and the same change turns the 3.41 eV in HSE06 into 2.68 eV.", "Some polarisation reaches 1 per μm at 2.76 eV, and at 2.88 eV all of them do, a spread of 0.11 eV. The first polarisation lies along b and the last at 18° from a, 90° apart.", "Up to 10 eV, the mean ε₂, smoothed by 0.1 eV, has peaks of 5.8 at 3.9 eV and 7.0 at 5.3 eV.", "Sunlight (AM1.5G) offers 4.2 mA/cm² above the band gap of 2.68 eV, of which a film 500 nm thick on a mirror, with no reflection at its front, absorbs 3.2 by direct transitions. With only the radiative loss of a perfect absorber with that gap, a film's efficiency would be 7.0%.", "Without the coupling, by the same functional and shift, absorption would reach 1 per μm at 3.63 eV, which is 0.22 eV above its band gap of 3.41 eV; the spread between polarisations would be 0.34 eV; the index at 589 nm would be 2.33; the Abbe number would be 12.7; a film's efficiency would be 0.8%."]}, "run_times": {"this_property": ["r²SCAN single point, 2 runs (6 atoms): 5 s (45 k-points) and 14 s (200 k-points) on 4 vCPUs (AMD EPYC).", "r²SCAN single point with band energies, 3 runs (6 atoms, 45 k-points): from 8 s (bands at 11 k-points) to 20 s (bands at 105 k-points) on 4 vCPUs (AMD EPYC), summing to 39 s.", "HSE06 single point with band energies (6 atoms, 36 k-points, bands at 6 k-points): 20 s on 16 vCPUs (Intel Xeon).", "r²SCAN+SOC single point with band energies (6 atoms, 45 k-points, with a search for the band edges over many further k-points): 9 s on 16 vCPUs (AMD EPYC).", "r²SCAN+SOC single point with independent-particle optics (6 atoms, 72 k-points, 1,944-point k-mesh for the optics, 186 bands): 4.8 min on 16 vCPUs (AMD EPYC).", "r²SCAN single point with independent-particle optics (6 atoms, 72 k-points, 1,944-point k-mesh for the optics, 93 bands): 41 s on 16 vCPUs (AMD EPYC).", "r²SCAN single point with independent-particle optics (6 atoms, 72 k-points, 36-point k-mesh for the optics, 93 bands, k·p interpolation between the k-points): 51 s on 4 vCPUs (AMD EPYC).", "Together these used 1.7 vCPU-hours."]}}